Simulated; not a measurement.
{"material": "amorphous La₅₁Zr₄₂Ge₇ oxide", "nominal_atomic_percent": {"Ge": 2.55, "La": 18.58, "O": 63.57, "Zr": 15.3}, "how_its_cells_were_made": "The learned potential PET-MAD-S 1.6 cooled 6 melts of about 99 atoms (starting temperature 3900 to 4300 K) at 87 to 280 K/ps, with its pressure corrected to DFT's, to 45% of their starting temperature, and then to 300 K in a few ps. VASP, in r²SCAN+rVV10 without spin, then relaxed each glass's atoms and volume at 0 K. Springs kept the hot anions from pairing. So fast a quench leaves more disorder than a real glass has, and the composition may really crystallise or unmix.", "cell": "Number 1 of 6. One cell's values scatter about the glass's.", "atoms_in_the_cell": {"Ge": 3, "La": 18, "O": 63, "Zr": 15}, "structure": {"method": "A learned potential's quench, last relaxed in r²SCAN+rVV10 by our DFT code.", "cubic_cell_side_angstrom": 11.337, "positions_angstrom": {"Ge": [[5.79, 1.08, 2.61], [1.39, 2.71, 6.7], [8.59, 1.98, 3.8]], "La": [[10.11, 4.32, 5.72], [3.0, 6.28, 1.98], [9.64, 1.74, 8.71], [5.17, 10.95, 9.03], [3.02, 2.1, 0.84], [7.19, 5.23, 2.2], [5.71, 8.71, 1.55], [4.35, 0.68, 5.43], [8.98, 10.12, 2.78], [2.59, 9.86, 2.93], [10.66, 10.53, 5.94], [8.66, 5.22, 9.95], [1.48, 4.98, 9.86], [6.77, 3.99, 6.72], [3.52, 3.92, 4.41], [10.77, 7.55, 0.91], [10.97, 7.76, 8.32], [10.83, 4.11, 1.97]], "O": [[10.13, 8.37, 4.03], [4.53, 2.94, 6.64], [3.22, 0.21, 7.41], [9.96, 0.87, 3.8], [6.52, 5.78, 8.84], [8.65, 3.41, 2.79], [8.71, 2.73, 10.68], [0.08, 3.17, 4.1], [8.26, 10.03, 4.94], [0.81, 8.16, 10.53], [1.54, 4.46, 6.6], [3.97, 3.75, 10.64], [3.33, 10.0, 5.18], [7.13, 7.54, 3.44], [9.79, 11.03, 10.36], [9.13, 5.74, 0.96], [3.1, 6.25, 10.96], [3.71, 1.24, 9.89], [3.47, 8.81, 0.8], [5.95, 11.22, 6.89], [6.73, 8.07, 6.15], [3.99, 8.05, 7.04], [1.31, 7.81, 2.72], [2.71, 3.94, 2.3], [2.18, 1.97, 5.32], [6.1, 2.51, 8.94], [2.09, 2.47, 8.3], [0.98, 8.54, 6.09], [6.61, 4.34, 11.26], [0.78, 10.53, 7.87], [5.07, 5.92, 6.38], [3.75, 4.98, 8.49], [7.98, 5.61, 5.33], [3.06, 9.77, 9.09], [10.91, 10.06, 1.51], [9.25, 7.97, 10.04], [0.76, 5.57, 0.7], [5.29, 2.26, 3.79], [2.49, 6.23, 4.89], [5.21, 5.37, 3.65], [7.88, 9.32, 0.8], [8.75, 3.86, 7.88], [0.35, 1.55, 9.94], [5.18, 10.8, 2.79], [4.83, 7.65, 9.72], [0.8, 10.85, 4.25], [1.82, 11.13, 11.17], [10.47, 6.57, 6.07], [10.86, 5.71, 3.61], [4.31, 8.04, 3.35], [7.55, 0.89, 2.8], [5.48, 1.79, 1.04], [6.88, 9.16, 8.66], [0.39, 1.79, 1.57], [8.16, 2.51, 5.38], [2.71, 0.96, 2.85], [11.1, 2.1, 6.78], [8.91, 11.23, 7.57], [9.22, 8.64, 6.93], [5.43, 6.45, 0.96], [1.95, 7.0, 8.41], [6.98, 0.2, 10.39], [10.79, 5.58, 9.16]], "Zr": [[7.55, 10.04, 6.78], [0.53, 7.17, 4.5], [2.99, 6.13, 6.93], [5.49, 7.1, 4.62], [8.72, 7.52, 5.28], [2.78, 8.23, 10.36], [1.89, 0.4, 9.13], [0.83, 1.4, 3.61], [5.03, 5.56, 10.48], [5.78, 7.43, 7.95], [6.81, 2.28, 10.81], [8.31, 9.74, 10.24], [2.55, 9.56, 6.93], [11.31, 0.25, 0.28], [4.1, 2.93, 8.65]]}}, "density": {"method": "The volume that VASP's r²SCAN+rVV10 gave after the learned potential's quench.", "known_error": "It was 4% from the measured density (root mean square) in 45 oxide glasses and dense films.", "g_per_cm3": 5.81}, "thermal_conductivity": {"method": "Calculated by the harmonic theory of Allen and Feldman, in r²SCAN+rVV10 without spin, by our plane-wave PAW DFT code. That relaxed the cell's atoms again at its volume, to 0.003 eV/Å, and found its force constants by perturbation theory, at 500 eV and Γ. They were interpolated to 4×4×4 wavevectors, with the long-ranged forces of the Born charges. A mode's diffusivity sums its couplings to the others by the heat flux, and we gave that sum's delta function a Gaussian's standard deviation of 0.97 meV, which is four spacings of the lower half of the modes. The modes have Bose–Einstein statistics, and the structure is frozen at every temperature. Anharmonicity, the long free paths of sound waves, any electrons' heat and a film's interfaces are left out.", "known_error": "It usually reads low, and it failed its check on films. For about 55 bulk oxide glasses at room temperature, it gave a median 0.8 of the measured value, and 0.65 to 1.1 for eight in ten. About a quarter of those were measured as diffusivities, which we multiplied by our own heat capacities. For 19 oxide and nitride films the median was 0.8 too, but that range was 0.5 to 1.6, and it predicted the changes between one laboratory's films no better than assuming none. In–Zn and In–Ga–Zn oxides read 0.45 to 0.75, and no oxide of Hf or Zr could be checked. Other temperatures are nearly unchecked, and the cold values can be much lower still, as Si₃N₄'s was at 100 K.", "at_300_k_w_per_m_k": 0.803, "along_x_y_and_z_at_300_k_w_per_m_k": [0.847, 0.771, 0.791], "by_temperature_w_per_m_k": {"100 K": 0.438, "150 K": 0.585, "200 K": 0.686, "250 K": 0.755, "300 K": 0.803, "400 K": 0.861, "500 K": 0.892, "600 K": 0.91}}, "dielectric_response": {"method": "Perturbation theory in r²SCAN+rVV10 by our DFT code, on a shifted 2×2×2 mesh, with the ions' part from the harmonic modes at Γ. One soft mode can dominate that part in a cell.", "known_error": "These weren't themselves checked against measurements. In 356 oxide cells both constants were a median 2% above those of a method in VASP, whose static constant erred by about 25% against measured oxides. That one was 1.6 to 1.8 times too high for five of nine films with much La or Zr, and only 0.4 to 0.6 of the four highest measured constants, those of Nb₂O₅, SrTa₂O₆, LaLuO₃ and a bismuth borate.", "electronic_dielectric_constant": 4.26, "static_dielectric_constant": 25.2, "mean_born_charges_e": {"Ge": 3.46, "La": 4.2, "O": -2.52, "Zr": 4.85}}, "notes_on_the_results": {"remarks": ["1 of the 6 melts showed Bragg peaks at first, and ended amorphous only when cooled again, faster."]}, "run_times": ["r²SCAN+rVV10 relaxation, perturbation theory with a field and Allen–Feldman sums in our DFT code (99 atoms): 667 s on 16 vCPUs (AMD EPYC)."]}